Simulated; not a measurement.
{"formula": "La4CrGa12", "space_group": "Im-3m", "property": "orbital make-up of the electronic states", "method": {"name": "r²SCAN, with Löwdin's projections of the states", "program": "our DFT code", "known_error": "In our tests on 61 crystals, our DFT code and VASP agreed within 0.05 eV on a centre and 1 point on a share nine times in ten, but another choice of orbitals often changes a share by 10 to 60% of itself, and typically moves a centre by 0.1 eV, or by 0.3 for an early metal's d and 0.7 for a metal's p."}, "notes": ["Our DFT code projects the states on free atoms' orbitals, made orthogonal by Löwdin's method, and our own script averages over energy, so counts and shares are approximate.", "A shell's centre is the mean energy of the middle 80% of its filled states, over all its element's atoms, and its marks are the means around their 10% and 90% points. Its count includes its share of the bonds, so a formally empty shell has one too.", "Energies are from the Fermi level, and states are counted down to −12 eV, or −17 for La 5d, Cr 3d, Ga 4s and Ga 4p. A shell may have gaps between its marks, so its centre is a mean and needn't be a level. Weight in a distant band can pull a mark far out, and the centre too.", "Densities of states are of both spins, and are converged to about 5%, except beside narrow peaks and in dips. Those at the Fermi level are averaged over about 0.1 eV, so beside a steep edge they take in its tail.", "The rest of the states lies in shells that aren't named, such as most elements' outer s, or in no orbital, as between the atoms. Most metals' empty p shells aren't projected on, so their neighbours' counts and shares take in part of that weight.", "The d shell of La is wide enough to take in part of the neighbours' states, so its weight in the filled states and at the Fermi level can be too high.", "The f shell of La is empty in the free atom, so its count is mixed in from other states, and its weight in the filled states and at the Fermi level depends much on the projection.", "The remaining notes are on the crystal's structure and ground state.", "r²SCAN puts the magnetic metals Cr, Fe and Co too low in energy beside many of their compounds, so one that has been made can seem unstable, most of all where that element is among its competing phases.", "r²SCAN can give a metal moments that are too large, or that the real one lacks, and can choose the wrong order."], "structure": {"cell": {"a": 8.953}, "sites": [["La", "8c", 0.25, 0.25, 0.25], ["Cr", "2a", 0, 0, 0], ["Ga", "12d", 0.25, 0, 0.5], ["Ga", "12e", 0.3096, 0, 0]], "relaxed_in": "r²SCAN", "starting_structure": "a guess, made by putting other elements into another crystal's structure, and relaxing or resizing it with learned potentials"}, "values": {"filled_shells": {"La 5d": {"electrons_per_atom": 2.4, "centre_eV": -2.41, "lower_mark_eV": -6.5, "upper_mark_eV": -0.5}, "La 4f": {"electrons_per_atom": 0.2, "centre_eV": -1.44, "lower_mark_eV": -4.7, "upper_mark_eV": -0.2}, "Cr 3d": {"electrons_per_atom": 4.8, "centre_eV": -1.91, "lower_mark_eV": -3.2, "upper_mark_eV": -1.0}, "Ga 4s": {"electrons_per_atom": 1.1, "centre_eV": -5.88, "lower_mark_eV": -8.9, "upper_mark_eV": -2.6}, "Ga 4p": {"electrons_per_atom": 2.0, "centre_eV": -2.89, "lower_mark_eV": -9.1, "upper_mark_eV": -0.6}}, "states_at_the_fermi_level_per_eV_per_atom": 0.4, "mean_states_per_eV_per_atom_in_ranges_from_the_fermi_level": {"−1.5 to 0 eV": 0.61, "−0.3 to 0 eV": 0.36, "0 to 0.3 eV": 0.38, "0 to 1.5 eV": 0.44}, "shares_at_the_fermi_level_percent": {"Ga 4p": 48, "La 5d": 26, "Ga 4s": 10, "La 4f": 6, "Cr 3d": 5, "the rest": 3}, "states_at_the_fermi_level_per_eV_per_atom_of_its_element": {"La 5d": 0.45, "La 4f": 0.11, "Cr 3d": 0.33, "Ga 4s": 0.059, "Ga 4p": 0.27}}, "ground_state": {"method": "r²SCAN", "program": "our DFT code", "energy_above_hull_meV_per_atom": 101, "magnetic_order": "antiferromagnetic"}, "notes_on_the_results": {"notes": ["Within 1.5 eV of the Fermi level the density of states, per eV and atom and averaged over about 0.1 eV, is highest (0.94) at −0.90 eV. It stays above half of that from −2.48 to −0.58 eV, which reaches beyond those 1.5 eV. Within 1.5 eV of the Fermi level it is lowest (0.32) at +0.25 eV."]}, "run_times": {"this_property": ["Our DFT code, r²SCAN single point with density of states (34 atoms, 4×4×4 k-mesh, 8×8×8 k-mesh for the density of states, spin-polarised): 77 s on 16 vCPUs (AMD EPYC)."]}}